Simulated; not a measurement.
{"formula": "MnSeO4·H2O", "space_group": "C2/c", "property": "magnetic ordering temperature, exchange couplings and magnons", "method": {"name": "r²SCAN+U (U = 1.7 eV on Mn) fit to collinear orders' energies, with a classical Monte Carlo", "program": "The DFT code and UppASD 6.0.2", "known_error": "On oxides and fluorides with a U it was mostly too low, and came within a quarter of the measured ordering temperature for 7 of 9 in our first test but only 1 of 11 in a second, where it gave 0.1 to 2 times the measured one, and it was far too high for a ferromagnetic iodide."}, "notes": ["The couplings are from the energies of collinear orders, with the relaxed crystal held. 16 runs were made, in cells of up to 36 atoms. The k-meshes have 24 to 48 points.", "The magnons are from linear spin-wave theory without anisotropy.", "The Curie–Weiss temperature is much rougher than an ordering temperature, and can have the wrong sign where couplings compete.", "A coupling's neighbours are the number of such pairs that an atom of its first site has, on average.", "With the same couplings, quantum spins S would have mean-field and Curie–Weiss temperatures (S + 1)/S times as large as these classical ones.", "With a U the couplings and magnons may still be too strong. Classical spins order too low, which can hide that in the temperature.", "The remaining notes are on the crystal's structure and ground state.", "In our tests on oxides of divalent Mn or Ni, the gap in r²SCAN with a U was mostly too narrow, by up to 1.8 eV.", "r²SCAN+U can choose the wrong magnetic order, or give one to a crystal that really has none."], "structure": {"cell": {"a": 7.106, "b": 8.265, "c": 7.884, "beta": 116.13}, "sites": [["Mn", "4c", 0.25, 0.25, 0], ["H", "8f", 0.0834, 0.0411, 0.7076], ["Se", "4e", 0, 0.4137, 0.25], ["O", "4e", 0, 0.8886, 0.25], ["O", "8f", 0.0119, 0.3017, 0.0836], ["O", "8f", 0.2109, 0.4695, 0.8408]], "relaxed_in": "r²SCAN+U (U = 1.7 eV on Mn)", "starting_structure": "a calculated one from the Materials Project"}, "values": {"neel_temperature_K": 19, "mean_field_temperature_K": 28, "curie_weiss_temperature_K": -31, "model_keeps_the_order": true, "magnon_bandwidth_meV": 3.0, "fastest_magnon_speed_km_per_s": 1.6, "slowest_magnon_speed_km_per_s": 1.1, "mean_spins_with_what_they_induce_μB": {"Mn": 5.0}, "chief_couplings": [{"pair": "Mn–Mn", "distance_Å": 3.98, "neighbours": 2, "spins": "opposed", "J_meV": -1.21}, {"pair": "Mn–Mn", "distance_Å": 5.45, "neighbours": 2, "spins": "opposed", "J_meV": -1.78}, {"pair": "Mn–Mn", "distance_Å": 5.45, "neighbours": 2, "spins": "opposed", "J_meV": -0.04}, {"pair": "Mn–Mn", "distance_Å": 5.71, "neighbours": 4, "spins": "parallel", "J_meV": -0.1}, {"pair": "Mn–Mn", "distance_Å": 6.36, "neighbours": 2, "spins": "opposed", "J_meV": -0.75}, {"pair": "Mn–Mn", "distance_Å": 7.11, "neighbours": 2, "spins": "parallel", "J_meV": -0.02}, {"pair": "Mn–Mn", "distance_Å": 7.88, "neighbours": 2, "spins": "parallel", "J_meV": -0.01}]}, "ground_state": {"method": "r²SCAN+U", "program": "dft", "energy_above_hull_meV_per_atom": 22, "magnetic_order": "antiferromagnetic"}, "notes_on_the_results": {"notes": ["They are fitted to E = −Σ J e·e over pairs of unit vectors, so a positive J favours parallel spins. There are 7 couplings, out to 7.9 Å, which take in those of longer bonds. The fit has no separate term for one bond within that reach. The fit misses the energies by 0.00 meV per spin, where those energies span 7.6 meV per spin.", "All of one atom's couplings add up to: Mn +7.11 meV. In such a sum each counts as positive where it favours this order. In the model, parallel spins lie 7.6 meV per spin above this order, with the structure held.", "In the model this order is stable against every small turn, so no spiral, canting or other order lies lower."]}, "run_times": {"this_property": ["r²SCAN+U single point, 15 runs (spin-polarised): from 9 s (36 atoms, 24 k-points) to 21 s (36 atoms, 30 k-points) on 16 vCPUs (AMD EPYC), summing to 3.4 min.", "r²SCAN+U single point (18 atoms, 48 k-points, spin-polarised): 14 s on 4 vCPUs (AMD EPYC).", "UppASD, classical Heisenberg Monte Carlo temperature scan with the model's ground state and spin waves (4 spins and 32 couplings per cell, supercells of some thousands of spins): 22 s on 16 vCPUs (AMD EPYC).", "Together these used 60 vCPU-minutes."]}}